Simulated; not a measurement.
{"formula": "SrGa4", "space_group": "I4/mmm", "property": "relaxed structure and formation energy", "method": {"name": "r²SCAN", "program": "dft", "known_error": "On alloys and other crystals with few anions or none in our tests, it missed measured formation enthalpies by 0.05 eV per atom and volumes by 1.5% on average."}, "notes": ["A learned potential took the relaxation's first steps, and DFT finished it. No distortion of lower symmetry was looked for, except any that an order of spins or orbitals brings, so the crystal may be unstable against one.", "The hull is built from a list of measured and predicted phases of these elements, in the same method. Most of those were relaxed by a learned potential and then loosely by DFT, which in a few left the potential's cell as it was.", "The states at the Fermi level are averaged over about 0.1 eV.", "A label such as Ga1 counts that element's sites, in the structure's order."], "values": {"formation_energy_eV_per_atom": -0.479, "energy_above_hull_meV_per_atom": 0, "cohesive_energy_eV_per_atom": 3.11, "band_gap_eV": 0.0, "states_at_fermi_level_per_eV_per_atom": 0.18, "unenhanced_sommerfeld_coefficient_mJ_per_K2_per_mol_of_atoms": 0.42, "density_g_per_cm3": 5.82, "volume_Å3_per_atom": 20.93, "magnetic_order": "none", "dimensions_of_bonding": 3, "is_polar": false, "nearest_neighbours_Å": {"Ga–Ga": 2.51, "Sr–Ga": 3.37}, "neighbours": {"Sr": "16 Ga (8 at 3.37 and 8 at 3.47 Å)", "Ga1": "8 Ga (4 at 2.63 and 4 at 3.13 Å) and 4 Sr at 3.47 Å [distorted cuboctahedron]", "Ga2": "5 Ga (1 at 2.51 and 4 at 2.63 Å) and 4 Sr at 3.37 Å"}, "lowest_mixture_of_other_formulas": [{"formula": "SrGa5", "space_group": "I4/mmm", "share_of_atoms": 0.686, "formation_energy_eV_per_atom": -0.374, "structure_is_by_analogy": true}, {"formula": "Sr3Ga8", "space_group": "Immm", "share_of_atoms": 0.314, "formation_energy_eV_per_atom": -0.542, "structure_is_by_analogy": true}], "energy_above_that_mixture_meV_per_atom": -52}, "measured": ["Measured at 120 K: a = 4.447 Å and c = 10.730 Å (Tobash et al., Acta Crystallographica E, 2005; COD 2206349). The relaxed volume is 1.4% smaller. In the measured cell, the relaxed fractional coordinates put every atom within 0.01 Å of its measured place.", "Measured: volume 21.19 Å³/atom (diffraction).", "Measured: volume 21.22 Å³/atom (120 K, diffraction)."], "structure": {"cell": {"a": 4.423, "c": 10.695}, "sites": [["Sr", "2a", 0, 0, 0], ["Ga", "4d", 0, 0.5, 0.25], ["Ga", "4e", 0, 0, 0.3825]], "relaxed_in": "r²SCAN", "before_relaxation": {"source": "a measured one from the Crystallography Open Database", "space_group": "I4/mmm", "cell": {"a": 4.447, "c": 10.73}, "sites": [["Sr", "2a", 0, 0, 0], ["Ga", "4d", 0, 0.5, 0.25], ["Ga", "4e", 0, 0, 0.383]]}}, "notes_on_the_results": {"notes": ["The formation energy is relative to fcc Sr (ferromagnetic in r²SCAN, unlike the real metal; the moments lower it by about 8 meV per atom) and α-Ga.", "Learned potentials relaxed some other structures of this formula and put them higher, and DFT didn't calculate them. The nearest is in space group C2/m, and is estimated to lie about 75 meV per atom higher.", "The relaxed crystal is itself among the listed phases, one from the Materials Project, and the Materials Project or the COD lists a sample in its space group.", "No moments survive from a start with parallel spins.", "Its electrons could fill whole bands, but these overlap the next by at least 1.14 eV."]}, "run_times": {"relaxation_and_ground_state": ["r²SCAN single point, 4 runs (5 atoms): from 3 s (288 k-points, light settings) to 7 s (75 k-points, spin-polarised) on 4 vCPUs, summing to 20 s.", "r²SCAN relaxation (5 atoms, 400 k-points, 6 steps): 13 s on 4 vCPUs (AMD EPYC).", "r²SCAN single point with band energies (5 atoms, 512 k-points, bands at 184 k-points): 9 s on 4 vCPUs (AMD EPYC).", "Together these used 2.8 vCPU-minutes."]}}